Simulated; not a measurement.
{"formula": "Ga2GeSe", "space_group": "I-42d", "property": "second-order optical susceptibility", "method": {"name": "r²SCAN perturbation theory to third order, for the electrons at low frequency with the ions held", "program": "The DFT code, with our own scripts for the figures over directions", "known_error": "In our tests on CdTe, ZnGeP₂, GaAs and ZnO, whose gaps in r²SCAN are under 1.5 eV, the largest entries were 1.2, 1.2, 1.35 and 3.2 times those measured with infrared light (ZnO's by Zu et al., arXiv:2304.14532), and a smaller entry was far rougher."}, "notes": ["The response has local fields but no excitons, and keeps r²SCAN's own gap, which is about 0.8 eV on its k-mesh, though a mesh can miss the band edges.", "d is half of χ⁽²⁾, in Voigt's notation with x, y and z along a, b and c. Symmetry, and Kleinman's at low frequency, gives the entries that aren't listed, and all change sign in the inverted crystal.", "A powder's d is Kurtz and Perry's root mean square over orientations, which ignores phase matching. The largest d is a size, without its sign.", "A direction in square brackets is a lattice vector's."], "structure": {"cell": {"a": 5.728, "c": 11.581}, "sites": [["Ga", "8d", 0.2283, 0.25, 0.125], ["Ge", "4a", 0, 0, 0], ["Se", "4b", 0, 0, 0.5]], "relaxed_in": "r²SCAN", "starting_structure": "a calculated one from the Alexandria database"}, "values": {"powder_d_pm_per_V": 143, "largest_d_with_pump_and_harmonic_polarised_alike_pm_per_V": 196, "light_polarised_for_that_d": "along [221]", "d_pm_per_V": {"d14": -169}, "refractive_indices_for_light_polarised": {"across c": 3.476, "along c": 3.57}, "miller_ratio_pm_per_V": 0.099}, "ground_state": {"method": "r²SCAN", "program": "dft", "energy_above_hull_meV_per_atom": 0, "magnetic_order": "none"}, "notes_on_the_results": {"notes": ["Miller's ratio is the powder's d over the cube of the mean linear susceptibility. The run bounds its own numerical error at 7.36 pm/V in an entry of d.", "The remaining notes are on the crystal's structure and ground state.", "At its size, the gap in r²SCAN is typically 20 to 40% too narrow, by our tests, and can be under half the real one."]}, "run_times": {"this_property": ["r²SCAN DFPT Raman tensors and χ⁽²⁾ with their ground state (8 atoms, 4×4×4 k-mesh, 2,016-point k-mesh for the field's response in a reduced basis): 81 min on 32 vCPUs (AMD EPYC)."]}}